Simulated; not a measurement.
{"formula": "TlAcTeO6", "space_group": "P-31c", "property": "Bader charges", "method": {"name": "r²SCAN, with Bader's analysis of the density", "program": "our DFT code", "known_error": "In our tests on over 100 crystals, our DFT code's and VASP's mean charges of an element differed by 0.01 e in the median, and by about 0.3 e at most, in perchlorates, where our DFT code's match a calculation with all the electrons."}, "notes": ["A Bader charge is not an oxidation state: in a salt it's usually smaller, and in an alloy it also counts how the atoms share the space.", "Our own script averages the atoms' charges, and gives any maximum of the density on a bond between two like atoms of a non-metal or metalloid to those atoms.", "The values leave out spin–orbit coupling.", "The remaining notes are on the crystal's structure and ground state.", "The gap in r²SCAN is typically 20 to 30% too narrow, by our tests."], "structure": {"cell": {"a": 5.56, "c": 10.496}, "sites": [["Tl", "2c", "1/3", "2/3", 0.25], ["Ac", "2b", 0, 0, 0], ["Te", "2d", "2/3", "1/3", 0.25], ["O", "12i", 0.0435, 0.388, 0.6435]], "relaxed_in": "r²SCAN", "starting_structure": "a calculated one from the Alexandria database"}, "values": {"mean_charges_e": {"Tl": 1.66, "Ac": 2.43, "Te": 3.42, "O": -1.25}, "mean_basin_volumes_Å3": {"Tl": 16.0, "Ac": 23.1, "Te": 8.5, "O": 15.5}}, "ground_state": {"method": "r²SCAN", "program": "our DFT code", "energy_above_hull_meV_per_atom": 0, "magnetic_order": "none"}, "run_times": {"this_property": ["Our DFT code, r²SCAN single point with Bader charges (18 atoms, 196 k-points): 60 s on 4 vCPUs (Intel Xeon)."]}}